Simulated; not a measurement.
{"what": "the O 1s and Si 2p XPS lines at a defect", "defect": "interstitial O", "place": "3.5 Å into the Si from interface 1, the upper (001) face of Si under SiO₂", "stack": "HfO₂/SiO₂ on Si(001)", "series": ["XPS lines: interstitial O in a stack of HfO₂/SiO₂ on Si(001), by its depth at interface 1, the upper (001) face of Si under SiO₂"], "model": "The clean cell has 289 atoms and is 10.9 × 10.9 Å in the plane. It repeats 16 Å of Si, 6 Å of amorphous SiO₂, 10 Å of amorphous HfO₂ and 6 Å of amorphous SiO₂, with no vacuum. The cell is a periodic stack of 16 Å of Si(001), at its own r²SCAN lattice in the plane, and 10 Å of amorphous HfO₂, of about 9.5 g/cm³, with 6 Å of amorphous SiO₂ between them on each side. The channel's two faces have 24 Si–O and 4 Si–H bonds, and 2 Si–Si between their own atoms. The film has just enough oxygen to close every shell. The learned potentials NEP89 and PET-MAD melted the film and cooled it over about 160 ps, with restraints that kept the faces' chosen bonds, the layers and a small dipole, and kept it from crystallising. It was chosen from several such quenches for a clean gap and a weak field in the channel, in r²SCAN. r²SCAN made and undid 24 defects in it, to let it settle, and relaxed its atoms and its period. A real interface has many local structures, and this is only one model.", "method": "XPS binding energies by ΔSCF in VASP 6.6.1, with plane waves to 420 eV and PAW potentials, in the screened hybrid HSE06, the meta-GGA r²SCAN and the GGA PBEsol, each self-consistent. A binding energy is the total energy with one core electron taken from one atom, less the ground state's, with the atoms held. The valence electrons relax about the hole. The hole is spherical and has no spin, and the other core electrons are frozen, so there are no multiplets, spin–orbit splittings, satellites or widths. The structures were relaxed beforehand in our DFT code's HSE06. The runs have the one k-point (¼, ¼, ¼). The electron leaves the cell, and the hole's periodic images are removed by this study's own solution of Komsa and Pasquarello's model, with the layers' calculated optical permittivities. That leaves a lone hole at its nearest interface, with the thick layer on each side going on for ever, and with any layer of under 8.5 Å between them as it is. No layer has free carriers. The defect has the lowest form that a search found near its site, from starts that were built by rule or proposed by learned potentials. It's named as it was built, and its bonds show what it became. Only a few of the added and near atoms have a hole. Most near ones were picked for a bond to an added atom or for the largest change of their potential in our DFT code, so they aren't typical. Each charge has the spin that a search for lower electronic states found in our DFT code, and keeps it with the hole. Of the charges that stayed at the defect, those given are up to three that HSE06 has lowest as the Fermi level crosses the gap of Si, with the one at its top, and the neutral one of a bare O vacancy. None under −4 was tried, and those over +4 only for some impurities and added protons. The defect's own images are removed by that model too, with static permittivities, and its cell is lined up with the clean stack at the far atoms. The PAW files are H, Hf_sv_GW, O and Si_GW. VASP's warning from BRMIX comes once, as a charged cell's run starts from neutral atoms' densities, and is harmless there. Where mixing didn't settle, a run went on by direct minimisation, and any error from FEXCP is that first try's.", "known_errors": "Against measurements, this study's HSE06 values (r²SCAN's at metals) were off on average by 0.32 eV (28.4%) in 55 shifts of atoms at interfaces or defects (with the right sign in 50 of the 51 of 0.3 eV or more), 0.33 eV (12.1%) in 16 shifts between layers (with the right sign in 16 of the 16 of 0.3 eV or more) and 0.42 eV (42% of a typical shift of 1 eV) in 38 lines counted from another element's or from a metal's Fermi level. Our marks are 25% with nine right signs in ten for each of the first two groups, and 0.5 eV for the third. By those, the first misses. Without GeO₂'s values, whose miss led us to change Ge's PAW file, the first group was 0.29 eV (26.6%) off, and the first misses. 49 more measured values have no calculated one. A measured peak's assignment to a bonding is itself often inferred, and some were measured on another shell, as Ga's and Ge's 3d. Of the shifts in the first two groups, O's 12 were 0.50 eV (32.1%) off; Si's 36 were 0.20 eV (10.8%) off. As a test of the frozen core, HSE06's shifts between gas molecules were set against all-electron ΔSCF in PySCF: O 1s was, on average over 15 shifts, 0.02 eV (1%) off; Si 2p was, on average over 5 shifts, 0.26 eV (12%) too large. In r²SCAN, a cell of twice the area moved six shifts in three clean stacks by up to 0.04 eV (4% of a shift of 1 eV), and a 4 × 4 mesh of k-points by up to 0.01. A shift between two layers includes this model's interface dipole. Its error can only be judged from the band offsets, which have the functional's own error too. In our DFT code's HSE06 its barrier for holes from Si into amorphous SiO₂, as a mean over its interfaces, is 0.61 eV (14%) under the median of 4 laboratories' measurements. In our DFT code's HSE06 its barrier for holes from amorphous HfO₂ into amorphous SiO₂, as a mean over its interfaces, is 0.54 eV (53%) under the median of 2 laboratories' measurements. Over this study's defects the size checks average 0.02, 0.03 and 0.07 eV at charges 0, ±1 and ±2 (about 9, 3 and 6% of the initial-state changes), though far-reaching forms have none. At ±3 and ±4, where few have one, the correction for the defect's images averages 0.4 eV (25%). No higher charge has one, so those are the least sure. ", "notes": ["A hole and its periodic images can pull an empty level under the filled ones, and the lowest state then has electrons in that level, which sudden photoemission need not put there. Where that happened or was likely, or the run didn't settle, the value is instead that of the state which direct minimisation reaches from the ground state's orbitals, with no empty bands, of which VASP warns. That is so in PBEsol for O212 in the clean stack and O142 in the clean stack, and in r²SCAN and PBEsol for O247 in the clean stack."], "conventions": "A shift is positive where the binding energy is higher, and counts from a layer's mean line in the clean stack: O 1s from that of the amorphous SiO₂ between interfaces 1 and 2 and Si 2p from that of the Si. A mean line is that of the layer's regular inner atoms, with their mean initial state and the mean screening of up to three of them. A shift's initial-state part is that of the core's Kohn–Sham level in the ground state, and its final-state part is the rest, which comes from how the hole is screened. Each binding energy is calculated as a difference from the same line in a gas, and put on an absolute scale by the measured O 1s at 539.9 eV in H₂O (as given in Huang, J. Chem. Theory Comput., 20, 7990, 2024) and Si 2p at 107.3 eV in SiH₄ (as given in Ozaki, arXiv:1607.05544, 2016). A shift uses no measured value. The valence edge of Si is its bulk's, at the layer's middle in the clean stack, in each functional's own bands, and a crystal's includes spin–orbit coupling. Its distance from this cell's last filled level is our DFT code's, with r²SCAN's for PBEsol. A measurement from the Fermi level is higher by that level's height over the edge. An IAO charge is an atom's charge in our DFT code's intrinsic atomic orbitals, in HSE06, without the hole. Atoms keep their numbers in the clean stack. A depth counts from the plane that divides two layers, which an interface's own atoms can lie on either side of. Interface 1 is the upper (001) face of Si under SiO₂. Interface 2 is the first interface of SiO₂ with HfO₂. Interface 3 is the second interface of SiO₂ with HfO₂. Interface 4 is the lower (001) face of Si under SiO₂. Added atoms follow the last. A change is an atom's binding energy with the defect, less its own in the clean stack. Places in Å count from the defect's centre, with z across the layers. A size check is what a cell of twice the area, relaxed again, would add to a line's initial-state part, going by the potential at that atom in our DFT code's HSE06. The values don't include it.", "mean_lines_of_the_clean_stack": [{"line": "Si 2p", "layer": "Si", "inner_atoms": 64, "of_which_a_hole_counts_in_the_mean": 1, "shift_eV": "the zero", "Si 2p binding energy from the valence edge of Si, eV": {"HSE06": 99.13, "r²SCAN": 99.28, "PBEsol": 99.59}, "standard_deviation_of_their_initial_state_shifts_in_PBEsol_eV": 0.07, "slope_of_the_layer's_initial_state_shifts_along_z_in_PBEsol_eV_per_nm": 0.03, "part of the line that is screening by the other layers, in the continuum model, eV": 0.02}, {"line": "Si 2p", "layer": "amorphous SiO₂ between interfaces 1 and 2", "inner_atoms": 9, "of_which_a_hole_counts_in_the_mean": 3, "shift_eV": {"HSE06": 3.74, "r²SCAN": 3.83, "PBEsol": 3.45}, "Si 2p binding energy from the valence edge of Si, eV": {"HSE06": 102.87, "r²SCAN": 103.11, "PBEsol": 103.04}, "standard_deviation_of_their_initial_state_shifts_in_PBEsol_eV": 0.21, "slope_of_the_layer's_initial_state_shifts_along_z_in_PBEsol_eV_per_nm": -0.34, "part of the line that is screening by the other layers, in the continuum model, eV": -0.54}, {"line": "O 1s", "layer": "amorphous SiO₂ between interfaces 1 and 2", "inner_atoms": 14, "of_which_a_hole_counts_in_the_mean": 3, "shift_eV": "the zero", "O 1s binding energy from the valence edge of Si, eV": {"HSE06": 531.96, "r²SCAN": 532.28, "PBEsol": 532.44}, "standard_deviation_of_their_initial_state_shifts_in_PBEsol_eV": 0.16, "slope_of_the_layer's_initial_state_shifts_along_z_in_PBEsol_eV_per_nm": -0.34, "part of the line that is screening by the other layers, in the continuum model, eV": -0.54}, {"line": "O 1s", "layer": "amorphous HfO₂", "inner_atoms": 27, "of_which_a_hole_counts_in_the_mean": 3, "shift_eV": {"HSE06": -1.33, "r²SCAN": -1.4, "PBEsol": -1.32}, "O 1s binding energy from the valence edge of Si, eV": {"HSE06": 530.63, "r²SCAN": 530.88, "PBEsol": 531.12}, "standard_deviation_of_their_initial_state_shifts_in_PBEsol_eV": 0.23, "slope_of_the_layer's_initial_state_shifts_along_z_in_PBEsol_eV_per_nm": 0.02, "part of the line that is screening by the other layers, in the continuum model, eV": 0.01}, {"line": "Si 2p", "layer": "amorphous SiO₂ between interfaces 3 and 4", "inner_atoms": 8, "of_which_a_hole_counts_in_the_mean": 3, "shift_eV": {"HSE06": 3.92, "r²SCAN": 4.01, "PBEsol": 3.61}, "Si 2p binding energy from the valence edge of Si, eV": {"HSE06": 103.06, "r²SCAN": 103.29, "PBEsol": 103.2}, "standard_deviation_of_their_initial_state_shifts_in_PBEsol_eV": 0.54, "slope_of_the_layer's_initial_state_shifts_along_z_in_PBEsol_eV_per_nm": -0.11, "part of the line that is screening by the other layers, in the continuum model, eV": -0.56}, {"line": "O 1s", "layer": "amorphous SiO₂ between interfaces 3 and 4", "inner_atoms": 16, "of_which_a_hole_counts_in_the_mean": 3, "shift_eV": {"HSE06": 0.06, "r²SCAN": 0.05, "PBEsol": 0.03}, "O 1s binding energy from the valence edge of Si, eV": {"HSE06": 532.02, "r²SCAN": 532.33, "PBEsol": 532.47}, "standard_deviation_of_their_initial_state_shifts_in_PBEsol_eV": 0.33, "slope_of_the_layer's_initial_state_shifts_along_z_in_PBEsol_eV_per_nm": -0.11, "part of the line that is screening by the other layers, in the continuum model, eV": -0.53}], "the_same_atoms_in_the_clean_stack": [{"atom": "Si77", "place": "3.1 Å into the Si from interface 1", "bonds_angstrom": {"Si69": 2.361, "Si82": 2.362, "Si85": 2.366, "Si66": 2.378}, "iao_charge": 0.0, "Si 2p shift, eV": {"HSE06": 0.21, "r²SCAN": 0.2, "PBEsol": 0.18}, "parts_of_PBEsol's_shift_eV": {"initial_state": 0.14, "final_state": 0.04}}, {"atom": "Si66", "place": "4.4 Å into the Si from interface 1", "bonds_angstrom": {"Si63": 2.357, "Si76": 2.364, "Si77": 2.378, "Si58": 2.378}, "iao_charge": 0.01, "Si 2p shift, eV": {"HSE06": 0.14, "r²SCAN": 0.14, "PBEsol": 0.13}, "parts_of_PBEsol's_shift_eV": {"initial_state": 0.12, "final_state": 0.01}}], "with_the_defect": [{"charge": "0", "net_spin_moment_mu_B": 0, "Fermi levels at which our DFT code's HSE06 has it lowest of the charges that stayed at the defect, in eV over the valence edge of Si where that layer comes nearest, in a gap of 1.13 eV": [0.0, 1.13], "place": "3.5 Å into the Si from interface 1", "new_bonds_angstrom": {"Si66–O290": 1.62, "Si77–O290": 1.62}, "broken_bonds_angstrom": {"Si66–Si77": 3.2}, "atoms_with_a_hole": [{"atom": "O290", "which": "added", "place": "3.5 Å into the Si from interface 1", "bonds_angstrom": {"Si66": 1.618, "Si77": 1.622}, "bond_angles_degrees": [162], "iao_charge": -0.92, "O 1s shift, eV": {"HSE06": -1.46, "r²SCAN": -1.46, "PBEsol": -1.4}, "parts_of_PBEsol's_shift_eV": {"initial_state": -0.18, "final_state": -1.22}, "size_check_eV": -0.03}, {"atom": "Si77", "which": "bonded to the added O", "place": "2.8 Å into the Si from interface 1", "bonds_angstrom": {"O290": 1.622, "Si69": 2.333, "Si82": 2.338, "Si85": 2.346}, "iao_charge": 0.57, "Si 2p shift, eV": {"HSE06": 0.79, "r²SCAN": 0.81, "PBEsol": 0.71}, "parts_of_PBEsol's_shift_eV": {"initial_state": 0.36, "final_state": 0.35}, "change_eV": {"HSE06": 0.58, "r²SCAN": 0.61, "PBEsol": 0.52}, "parts_of_PBEsol's_change_eV": {"initial_state": 0.22, "final_state": 0.3}, "size_check_eV": 0.01}, {"atom": "Si66", "which": "bonded to the added O", "place": "4.7 Å into the Si from interface 1", "bonds_angstrom": {"O290": 1.618, "Si76": 2.323, "Si63": 2.331, "Si58": 2.351}, "iao_charge": 0.58, "Si 2p shift, eV": {"HSE06": 0.66, "r²SCAN": 0.68, "PBEsol": 0.6}, "parts_of_PBEsol's_shift_eV": {"initial_state": 0.3, "final_state": 0.3}, "change_eV": {"HSE06": 0.52, "r²SCAN": 0.55, "PBEsol": 0.47}, "parts_of_PBEsol's_change_eV": {"initial_state": 0.18, "final_state": 0.29}, "size_check_eV": 0.01}], "near_atoms_angstrom": {"O290": [0.0, 0.0, 0.0], "Si66": [-0.74, 0.89, -1.13], "Si77": [1.08, -0.95, 0.75], "Si76": [-1.97, 2.18, 0.36], "Si82": [-0.47, -2.27, 1.9], "Si85": [2.32, 0.63, 1.95], "Si58": [-1.96, -0.63, -2.44], "Si69": [2.26, -2.14, -0.88], "Si63": [0.81, 2.08, -2.4], "Si81": [-3.24, 0.59, 1.49], "Si90": [-2.14, -0.94, 2.88], "Si74": [-1.81, -3.35, 0.26], "Si84": [-0.57, 3.42, 1.84], "Si65": [-3.24, -2.05, -1.09], "Si95": [1.04, 2.27, 3.13], "Si80": [3.51, 1.99, 0.4], "Si71": [2.15, 3.36, -0.95]}, "PBEsol's initial-state changes of the near atoms' lines, with no hole, eV": {"Si66 2p": 0.18, "Si77 2p": 0.22, "Si76 2p": -0.23, "Si82 2p": -0.11, "Si85 2p": -0.14, "Si58 2p": -0.17, "Si69 2p": -0.15, "Si63 2p": -0.15, "Si81 2p": 0.03, "Si90 2p": 0.06, "Si74 2p": 0.08, "Si84 2p": 0.02, "Si65 2p": 0.07, "Si95 2p": 0.04, "Si80 2p": 0.05, "Si71 2p": 0.05}}], "agreement_of_the_functionals_on_the_changes": {"margin": 0.1, "all methods": {"on_each_atom's_sign": {"agree": 2, "disagree": 0}, "on_each_pair's_order": {"agree": 0, "disagree": 0, "too_close_to_tell": 1}}, "r²SCAN against HSE06": {"on_each_atom's_sign": {"agree": 2, "disagree": 0}, "on_each_pair's_order": {"agree": 0, "disagree": 0, "too_close_to_tell": 1}, "mean_difference": 0.03, "mean_absolute_difference_as_percent_of_the_mean_size": 5.5, "mean_absolute_difference_in_changes_between_atoms_as_percent_of_their_mean_size": null}, "PBEsol against HSE06": {"on_each_atom's_sign": {"agree": 2, "disagree": 0}, "on_each_pair's_order": {"agree": 0, "disagree": 0, "too_close_to_tell": 1}, "mean_difference": -0.055, "mean_absolute_difference_as_percent_of_the_mean_size": 10.0, "mean_absolute_difference_in_changes_between_atoms_as_percent_of_their_mean_size": null}}, "median minutes for one hole on 32 CPUs, with each functional starting from the last one's orbitals": {"PBEsol": 8.8, "r²SCAN": 9.8, "HSE06": 67.8}, "run_times": ["single points of the ground state in VASP, in PBEsol, then r²SCAN, then HSE06, 2 runs (289 to 290 atoms): 4,822 to 4,952 s each on 32 vCPUs (AMD EPYC).", "single points with a core hole in VASP, in PBEsol, then r²SCAN, then HSE06, 21 runs (289 to 290 atoms): 3,754 to 15,198 s each on 32 vCPUs (AMD EPYC, Intel Xeon).", "single points with a core hole and no empty bands in VASP, from PBEsol's ground state, in PBEsol, 2 runs (289 atoms): 445 to 463 s each on 32 vCPUs (AMD EPYC).", "single points with a core hole and no empty bands in VASP, from PBEsol's ground state, in PBEsol, then r²SCAN (289 atoms): 1,082 s on 32 vCPUs (AMD EPYC)."]}